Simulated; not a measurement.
{"formula": "C5H7Br3N2", "space_group": "P2_1/c", "property": "Bader charges", "method": {"name": "r²SCAN+rVV10, with Bader's analysis of the density", "program": "our DFT code", "known_error": "In our tests on over 100 crystals, our DFT code's and VASP's mean charges of an element differed by 0.01 e in the median, and by about 0.3 e at most, in perchlorates, where our DFT code's match a calculation with all the electrons."}, "notes": ["Sites are numbered by element in the order of the structure's list, and are given only where an element's atoms differ by 0.05 e or more.", "A Bader charge is not an oxidation state: in a salt it's usually smaller, and in an alloy it also counts how the atoms share the space.", "Our own script averages the atoms' charges, and gives any maximum of the density on a bond between two like atoms of a non-metal or metalloid to those atoms.", "The remaining notes are on the crystal's structure and ground state.", "In a crystal of molecules, the gap in r²SCAN+rVV10 was typically 35 to 45% narrower than by G₀W₀ in our tests."], "values": {"mean_charges_e": {"C": 0.44, "H": 0.14, "N": -1.32, "Br": -0.19}, "charges_of_unlike_sites_e": {"C1": 0.31, "C2": 0.0, "C3": 1.1, "C4": 0.4, "C5": 0.42, "H1": 0.09, "H2": 0.06, "H3": 0.08, "H4": 0.08, "H5": 0.1, "H6": 0.07, "H7": 0.52, "Br1": 0.06, "Br2": -0.7, "Br3": 0.06}, "mean_basin_volumes_Å3": {"C": 8.9, "H": 5.7, "N": 12.4, "Br": 35.3}}, "structure": {"cell": {"a": 5.565, "b": 11.156, "c": 14.266, "beta": 103.9}, "sites": [["C", "4e", 0.0242, 0.1316, 0.4097], ["C", "4e", 0.057, 0.1523, 0.7805], ["C", "4e", 0.2411, 0.1891, 0.8677], ["C", "4e", 0.433, 0.2168, 0.5019], ["C", "4e", 0.4228, 0.689, 0.5116], ["H", "4e", 0.0077, 0.2273, 0.7307], ["H", "4e", 0.0414, 0.6224, 0.0245], ["H", "4e", 0.092, 0.0456, 0.3904], ["H", "4e", 0.1106, 0.6181, 0.7014], ["H", "4e", 0.1269, 0.662, 0.1489], ["H", "4e", 0.1345, 0.0802, 0.7456], ["H", "4e", 0.4874, 0.558, 0.6278], ["N", "4e", 0.2245, 0.2184, 0.4258], ["N", "4e", 0.4542, 0.1325, 0.9051], ["Br", "4e", 0.1186, 0.638, 0.437], ["Br", "4e", 0.4135, 0.0859, 0.222], ["Br", "4e", 0.4799, 0.1057, 0.6018]], "relaxed_in": "r²SCAN+rVV10", "starting_structure": "a measured one from the Crystallography Open Database"}, "ground_state": {"method": "r²SCAN+rVV10", "program": "our DFT code", "energy_above_hull_meV_per_atom": 252, "magnetic_order": "none"}, "run_times": {"this_property": ["Our DFT code, r²SCAN+rVV10 single point with Bader charges (68 atoms, 48 k-points): 39 s on 16 vCPUs (AMD EPYC)."]}}